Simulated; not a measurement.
{"formula": "LiYF4", "space_group": "I4_1/a", "property": "the optical frequencies, with the atoms that move in each", "method": {"name": "lattice dynamics at Γ, starting from the crystal as relaxed in vdW-DF-cx", "program": "VASP 6.6.1", "run_in": "vdW-DF-cx", "as_run": ["VASP calculated the vibrations at Γ from displacements in vdW-DF-cx, for the relaxed crystal."], "in_general": "The harmonic frequencies at the zone centre of the primitive cell are calculated in the ground state's own method and magnetic order, for a metal or an insulator. They leave out the longitudinal shift, anharmonicity and the rest of the zone, so they can't show that a crystal is stable. Against 15 or more crystals' measurements, r²SCAN's and HSE06's highest frequency was typically 2 or 3% off, more if soft. Our DFT code gives the force constants, or VASP the forces on displaced atoms, from which our own scripts take them. The scripts impose the crystal's symmetry and the acoustic sum rule, and find the modes."}, "notes": ["VASP calculated the vibrations at Γ from displacements in vdW-DF-cx, for the relaxed crystal."], "structure": {"origin_choice": 2, "cell": {"a": 5.194, "c": 10.721}, "sites": [["Li", "4a", 0, 0.25, 0.125], ["Y", "4b", 0, 0.25, 0.625], ["F", "16f", 0.1664, 0.0318, 0.7934]], "relaxed_in": "vdW-DF-cx", "starting_structure": "a measured one from the Crystallography Open Database"}, "values": {"lowest_optical_vibration_at_Γ_in_cm⁻¹": 139, "highest_vibration_at_Γ_without_the_longitudinal_shift_in_cm⁻¹": 469}, "notes_on_the_results": {"notes": ["Optical vibrations at Γ in cm⁻¹, each with the element that has the largest share of its kinetic energy: 139 (×2, 89% F), 146 (100% F), 152 (×2, 65% F), 171 (60% F), 193 (82% F), 195 (×2, 56% Y), 231 (100% F), 237 (51% Y), 245 (41% F), 247 (100% F), 284 (×2, 80% F), 313 (×2, 97% F), 319 (×2, 75% F), 320 (72% F), 351 (71% F), 352 (100% F), 362 (×2, 66% F), 364 (61% F), 371 (84% F), 423 (100% F), 427 (58% Li), 439 (100% F), 446 (×2, 87% Li), 469 (×2, 66% Li). In a polar crystal these are the transverse frequencies.", "Each element's frequency in cm⁻¹, if one of its atoms moved in every primitive cell, all in step, with the other atoms held, as a root mean square over sites and directions: Li 399, Y 210 and F 295. The root mean square of all the frequencies at Γ, with the three acoustic ones as zero, is 303 cm⁻¹."]}, "run_times": {"this_calculation": ["VASP, vdW-DF-cx forces in one displaced cell for Γ phonons, 14 runs (12 atoms, 75 k-points): 80 s to 4.3 min each on 16 vCPUs, summing to 36 min."]}}